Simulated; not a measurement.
{"formula": "Ti5Ru4Ag", "space_group": "P4/mmm", "property": "plasma frequency and Fermi velocity", "method": {"name": "r²SCAN", "program": "The DFT code and BoltzTraP2 26.3.1", "known_error": "In our tests on 28 metals, its plasma frequencies missed the measured ones by 13% in the median and were mostly too high, most of all in the magnets Fe and FeSn, at 1.7 and 2.6 times the measured."}, "notes": ["BoltzTraP2 interpolated the bands from 2189 irreducible k-points. The sums over the Fermi surface are at 300 K, without spin–orbit coupling. The plasma frequency is Drude's, unscreened. All electrons are taken to have one mean free path λ, which isn't calculated. Correlations that make electrons heavier are left out."], "values": {"plasma_frequency_eV": 3.5, "rms_fermi_velocity_1e5_m_per_s": 3.72, "resistivity_times_mean_free_path_1e-16_ohm_m2": 16.6, "lowest_plasma_frequency_eV": 2.46, "highest_plasma_frequency_eV": 3.91, "resistivity_times_mean_free_path_along_best_axis_1e-16_ohm_m2": 13.3, "resistivity_times_mean_free_path_along_worst_axis_1e-16_ohm_m2": 32.7}, "structure": {"cell": {"a": 3.06, "c": 16.021}, "sites": [["Ti", "1a", 0, 0, 0], ["Ti", "2g", 0, 0, 0.1916], ["Ti", "2g", 0, 0, 0.3826], ["Ru", "2h", 0.5, 0.5, 0.0959], ["Ru", "2h", 0.5, 0.5, 0.2889], ["Ag", "1d", 0.5, 0.5, 0.5]], "relaxed_in": "r²SCAN", "starting_structure": "a calculated one from the Alexandria database"}, "ground_state": {"method": "r²SCAN", "program": "dft", "energy_above_hull_meV_per_atom": 57, "magnetic_order": "none"}, "notes_on_the_results": {"notes": ["The plasma frequency is 3.91 eV in the ab plane and 2.46 along c, with a root mean square of 3.50. On their own k-mesh, these sums have 0.51 states per eV and atom at the Fermi level.", "The resistivity times λ is 13.3 × 10⁻¹⁶ Ω m² in the ab plane and 32.7 along c, with a harmonic mean of 16.6."]}, "run_times": {"this_property": ["r²SCAN single point with band energies (10 atoms, 324 k-points, bands at 63 k-points): 18 s on 4 vCPUs (AMD EPYC).", "r²SCAN single point with band energies, 9 runs (10 atoms, 324 k-points): from 9 s (bands at 144 k-points) to 20 s (bands at 1,095 k-points) on 16 vCPUs (AMD EPYC), summing to 2.2 min.", "BoltzTraP2, band interpolation and Boltzmann transport, 5 runs (10 atoms): from 4 s (8 bands, 63 irreducible k-points) to 31 s (9 bands, 2,189 irreducible k-points) on 4 vCPUs (Intel Xeon), summing to 52 s.", "Together these used 40 vCPU-minutes."]}}